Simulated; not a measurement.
{"formula": "Mo2GaB", "space_group": "P6_3/mmc", "property": "relaxed structure and formation energy", "method": {"name": "r²SCAN", "program": "dft", "known_error": "On alloys and other crystals with few anions or none in our tests, it missed measured formation enthalpies by 0.05 eV per atom and volumes by 1.5% on average. Its competing phases and elements may have used any of our builds. Put on one zero, their energies agreed within 0.13 meV per atom in nine of ten, but about one magnetic run in fifty ended in another state."}, "notes": ["A learned potential took the relaxation's first steps, and DFT finished it. No distortion of lower symmetry was looked for, except any that an order of spins or orbitals brings, so the crystal may be unstable against one.", "The hull is built from a list of measured and predicted phases of these elements, in the same method. Most of those were relaxed by a learned potential and then loosely by DFT, which in a few left the potential's cell as it was.", "In our tests the cohesive energies of 22 transition metals missed by 0.4 eV per atom on average, and a compound carries its elements' errors in proportion.", "The states at the Fermi level are averaged over about 0.1 eV.", "Our list of phases has no other structure of this formula, so none was compared."], "values": {"formation_energy_eV_per_atom": -0.258, "energy_above_hull_meV_per_atom": 97, "cohesive_energy_eV_per_atom": 5.33, "band_gap_eV": 0.0, "states_at_fermi_level_per_eV_per_atom": 0.48, "unenhanced_sommerfeld_coefficient_mJ_per_K2_per_mol_of_atoms": 1.14, "density_g_per_cm3": 8.36, "volume_Å3_per_atom": 13.53, "magnetic_order": "none", "dimensions_of_bonding": 3, "is_polar": false, "nearest_neighbours_Å": {"Mo–B": 2.17, "Mo–Ga": 2.69}, "neighbours": {"Mo": "3 B at 2.17 Å, 3 Ga at 2.69 Å and 9 Mo (3 at 2.99 and 6 at 3.14 Å)", "Ga": "6 Mo at 2.69 Å and 6 Ga at 3.14 Å [distorted anticuboctahedron]", "B": "6 Mo at 2.17 Å [BMo₆ octahedron]"}, "lowest_mixture_of_other_formulas": [{"formula": "MoB", "space_group": "I4_1/amd", "share_of_atoms": 0.5, "formation_energy_eV_per_atom": -0.525, "structure_is_from": "the Materials Project"}, {"formula": "MoGa2", "space_group": "Cmcm", "share_of_atoms": 0.3, "formation_energy_eV_per_atom": -0.184, "structure_is_from": "Alexandria"}, {"formula": "Mo3Ga", "space_group": "Pm-3n", "share_of_atoms": 0.2, "formation_energy_eV_per_atom": -0.187, "structure_is_from": "the Materials Project"}], "energy_above_that_mixture_meV_per_atom": 97}, "structure": {"cell": {"a": 3.137, "c": 12.699}, "sites": [["Mo", "4f", "1/3", "2/3", 0.5935], ["Ga", "2c", "1/3", "2/3", 0.25], ["B", "2a", 0, 0, 0]], "relaxed_in": "r²SCAN", "before_relaxation": {"source": "a calculated one from the Open Quantum Materials Database", "space_group": "P6_3/mmc", "cell": {"a": 3.119, "c": 13.056}, "sites": [["Mo", "4f", "1/3", "2/3", 0.5926], ["Ga", "2c", "1/3", "2/3", 0.25], ["B", "2a", 0, 0, 0]]}}, "notes_on_the_results": {"notes": ["The formation energy is relative to bcc Mo, α-Ga and α-rhombohedral B.", "No lower state came from starting with parallel spins."]}, "run_times": {"relaxation_and_ground_state": ["The learned potential PET-MAD, first guess at the structure, which DFT may not use (8 atoms): 20 s on 4 vCPUs (AMD EPYC).", "r²SCAN single point, 5 runs (8 atoms): from 5 s (363 k-points, light settings) to 10 s (128 k-points, spin-polarised) on 4 vCPUs (AMD EPYC), summing to 40 s.", "r²SCAN relaxation (8 atoms, 432 k-points, 5 steps): 7 s on 4 vCPUs (AMD EPYC).", "r²SCAN single point with band energies (8 atoms, 441 k-points, bands at 204 k-points): 15 s on 4 vCPUs (AMD EPYC).", "Together these used 5.5 vCPU-minutes."]}}